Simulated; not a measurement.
{"formula": "Hg2ZnS3", "space_group": "P3m1", "property": "effective masses", "method": {"name": "r²SCAN without spin–orbit coupling or phonons, as the bare bands' conductivity masses, averaged over each edge's carriers at 300 K", "program": "The DFT code and BoltzTraP2 26.3.1"}, "notes": ["A carrier's mass is the harmonic mean over directions.", "The distance to the next band is the least at one k-point, among the states within 0.1 eV of the edge.", "A density-of-states mass gives the effective density of states at 300 K, and can lie under the conductivity mass where a band isn't parabolic.", "Spin–orbit coupling splits a degenerate valence top, and can make the holes' density-of-states mass lighter."], "caution": "Some of these results are doubtful; see the notes after them.", "values": {"electron_mass_mₑ": 0.075, "electron_masses_by_direction_mₑ": {"in the ab plane": 0.07, "along c": 0.087}, "electron_density_of_states_mass_mₑ": 0.067, "effective_density_of_conduction_states_at_300_K_per_cm3": 4.3e+17, "conduction_bottom_at": "Γ", "distance_to_the_next_conduction_band_eV": 1.98, "hole_mass_mₑ": 0.73, "hole_masses_by_direction_mₑ": {"in the ab plane": 0.55, "along c": 2.2}, "hole_density_of_states_mass_mₑ": 1.6, "effective_density_of_valence_states_at_300_K_per_cm3": 5.1e+19, "valence_top_at": "Γ", "distance_to_the_next_valence_band_eV": 0.0}, "structure": {"cell": {"a": 4.041, "c": 10.07}, "sites": [["Hg", "1a", 0, 0, 0], ["Hg", "1b", "1/3", "2/3", 0.3522], ["Zn", "1c", "2/3", "1/3", 0.67], ["S", "1a", 0, 0, 0.2503], ["S", "1b", "1/3", "2/3", 0.6041], ["S", "1c", "2/3", "1/3", 0.9]], "relaxed_in": "r²SCAN", "starting_structure": "a calculated one from the Alexandria database"}, "ground_state": {"method": "r²SCAN", "program": "dft", "energy_above_hull_meV_per_atom": 55, "magnetic_order": "none"}, "notes_on_the_results": {"notes": ["Two bands meet at the valence top.", "The gap of these bands, 0.38 eV, is well under HSE06's with spin–orbit coupling, 0.96, so a light band's mass is probably too light.", "The remaining notes are on the crystal's structure and ground state.", "In r²SCAN, a gap as narrow as this crystal's is often half the real one, or less."], "on_the_method": {"known_error": "These bands' gap is far from HSE06's, which our tests don't cover, and a light band's mass can then be off by a factor of two or more."}}, "run_times": {"this_property": ["r²SCAN single point with band energies, 4 runs (6 atoms, 192 k-points): from 12 s (bands at 147 k-points) to 21 s (bands at 112 k-points) on 4 vCPUs (AMD EPYC), summing to 65 s.", "r²SCAN single point with band energies, 2 runs (6 atoms, 192 k-points, bands at 320 k-points): 8 to 14 s each on 16 vCPUs (AMD EPYC).", "BoltzTraP2, band interpolation and Boltzmann transport (6 atoms, 5 bands, 414 irreducible k-points): 41 s on 4 vCPUs (Intel Xeon).", "Together these used 13 vCPU-minutes."]}}